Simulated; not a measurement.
{"formula": "BiSeBr", "space_group": "Pnma", "property": "relaxed structure and formation energy", "method": {"name": "r²SCAN+rVV10", "program": "dft", "known_error": "On crystals of molecules or chains in our tests, it missed measured formation enthalpies by 0.07 eV per atom and volumes by 3% on average. Its competing phases and elements may have used any of our builds. Put on one zero, their energies agreed within 0.13 meV per atom in nine of ten, but about one magnetic run in fifty ended in another state."}, "notes": ["A learned potential took the relaxation's first steps, and DFT finished it. No distortion of lower symmetry was looked for, except any that an order of spins or orbitals brings, so the crystal may be unstable against one.", "The values with spin–orbit coupling rest on a further run, with no atom moved. All the others leave it out. In our tests on four compounds of Pb, formation energies lay 0.12 eV per atom below measured enthalpies on average without the coupling, and 0.03 below with it.", "The hull is built from a list of measured and predicted phases of these elements, in the same method. Most of those were relaxed by a learned potential and then loosely by DFT, which in a few left the potential's cell as it was.", "Without spin–orbit coupling, which lowers free atoms of Tl, Pb, Bi and Po, the cohesive energy is too high.", "The formation energy is relative to rhombohedral Bi, trigonal Se and solid Br₂.", "Without spin–orbit coupling, the gap in r²SCAN+rVV10 of a compound of Pb, Bi or Po can be far wider than the real one, as it is in PbTe and Bi₂Te₃.", "With spin–orbit coupling a gap in r²SCAN+rVV10 is usually too narrow, so it needn't be nearer the real one than the gap without."], "values": {"formation_energy_eV_per_atom": -0.633, "energy_above_hull_meV_per_atom": 0, "cohesive_energy_eV_per_atom": 2.88, "band_gap_eV": 1.87, "gap_is_direct": false, "least_direct_gap_eV": 1.97, "density_g_per_cm3": 6.84, "volume_Å3_per_atom": 29.78, "magnetic_order": "none", "formation_energy_with_spin_orbit_eV_per_atom": -0.543, "band_gap_with_spin_orbit_eV": 1.18, "least_direct_gap_with_spin_orbit_eV": 1.23, "dimensions_of_bonding": 1, "is_polar": false, "nearest_neighbours_Å": {"Bi–Se": 2.73, "Bi–Br": 3.06}, "neighbours": {"Bi": "3 Se (1 at 2.73 and 2 at 2.84 Å) and 4 Br (2 at 3.06 and 2 at 3.59 Å) [1 more Se at 3.68 Å]", "Se": "3 Bi (1 at 2.73 and 2 at 2.84 Å)", "Br": "4 Bi (2 at 3.06 and 2 at 3.59 Å, the nearest two 85° apart)"}, "lowest_mixture_of_other_formulas": [{"formula": "Bi3Se4Br", "space_group": "C2/m", "share_of_atoms": 0.593, "formation_energy_eV_per_atom": -0.507, "structure_is_from": "the Materials Project"}, {"formula": "Bi3SeBr7", "space_group": "P3m1", "share_of_atoms": 0.407, "formation_energy_eV_per_atom": -0.758, "structure_is_from": "Alexandria"}], "energy_above_that_mixture_meV_per_atom": -23}, "measured": ["Measured: band gap 1.5 eV (experimental value quoted from Springer Materials).", "Measured: density 6.94 g/cm³ (298 K, X-ray).", "Measured: optical gap 1.54 eV (light polarised E perpendicular to c).", "Measured on BiSeBr (Pnma): smallest direct gap 1.54 eV (film, room-temperature photoluminescence peak)."], "structure": {"cell": {"a": 8.295, "b": 4.114, "c": 10.473}, "sites": [["Bi", "4c", 0.1305, 0.25, 0.1336], ["Se", "4c", 0.3191, 0.25, 0.4513], ["Br", "4c", 0.0204, 0.25, 0.6863]], "relaxed_in": "r²SCAN+rVV10", "before_relaxation": {"source": "a calculated one from the Materials Project", "space_group": "Pnma", "cell": {"a": 8.563, "b": 4.167, "c": 11.017}, "sites": [["Bi", "4c", 0.1164, 0.25, 0.1327], ["Se", "4c", 0.3184, 0.25, 0.4597], ["Br", "4c", 0.025, 0.25, 0.6961]]}}, "notes_on_the_results": {"notes": ["Through its 3 Se and 4 Br, Bi shares faces with 2 Bi, edges with 4 Bi, and corners with 4 Bi.", "The strongest bonds, judged by their lengths, form chains, and the shortest contact between those is Se–Br at 3.49 Å.", "Another structure of this formula, one built by analogy with a form of BiTeBr, in space group P3m1, lies 7 meV per atom above the crystal.", "No moments survive from a start with parallel spins.", "The band gap is indirect, from a point near k = (0, 0.17, 0) to a point near k = (0.26, 0, 0.28). The least direct gap lies at a point near k = (0.27, 0, 0.26). Here k is in the reciprocal axes of the conventional cell."]}, "run_times": {"relaxation_and_ground_state": ["r²SCAN+rVV10 single point, 2 runs (12 atoms): 10 s (16 k-points) and 23 s (36 k-points, spin-polarised) on 4 vCPUs (AMD EPYC).", "r²SCAN+rVV10 relaxation, 2 runs (12 atoms): 9 s (120 k-points, 2 steps) and 11 s (36 k-points, 9 steps) on 16 vCPUs (AMD EPYC).", "r²SCAN+rVV10 single point with band energies, 2 runs (12 atoms, 36 k-points): 9 s (bands at 68 k-points) and 10 s (bands at 45 k-points) on 16 vCPUs (AMD EPYC).", "r²SCAN+rVV10 single point with band energies, 2 runs (12 atoms, 36 k-points): 16 s (bands at 20 k-points) and 17 s (bands at 25 k-points) on 4 vCPUs (AMD EPYC).", "r²SCAN+rVV10+SOC single point with band energies, 2 runs (12 atoms, 16 k-points): 16 s (with a search for the band edges over many further k-points) and 17 s (bands at 13 k-points) on 16 vCPUs (AMD EPYC).", "Together these used 24 vCPU-minutes."]}}